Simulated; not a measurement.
{"formula": "Zn4O(AsO4)2", "space_group": "P2_1/c", "property": "band gap under pressure", "method": {"name": "r²SCAN, from cells of slightly less and more volume with the shape and atoms relaxed, at 0 K", "program": "dft", "known_error": "In our tests of r²SCAN on nine mostly stiff crystals without moments, the gap's dE/d ln V was on average 1.0 eV from the measured one and its dE/dP 7 meV per GPa, though a soft crystal's error per GPa can be many times that."}, "notes": ["The remaining notes are on the crystal's structure and ground state.", "The gap of an oxide of Zn, Cd, In or tetravalent Sn in r²SCAN is often half the real one."], "caution": "Some of these results are doubtful; see the notes after them.", "values": {"gap_slope_with_pressure_meV_per_GPa": null, "gap_slope_with_log_volume_eV": null, "least_direct_gap_slope_with_log_volume_eV": null, "hydrostatic_bulk_modulus_GPa": 104}, "structure": {"cell": {"a": 9.798, "b": 8.184, "c": 10.41, "beta": 120.9}, "sites": [["Zn", "4e", 0.0162, 0.1927, 0.0059], ["Zn", "4e", 0.295, 0.7428, 0.9578], ["Zn", "4e", 0.3457, 0.1816, 0.5226], ["Zn", "4e", 0.3986, 0.0207, 0.8453], ["As", "4e", 0.0013, 0.5166, 0.2146], ["As", "4e", 0.3431, 0.5048, 0.7348], ["O", "4e", 0.022, 0.0001, 0.1363], ["O", "4e", 0.055, 0.6572, 0.8867], ["O", "4e", 0.1053, 0.1709, 0.4043], ["O", "4e", 0.1931, 0.5725, 0.2838], ["O", "4e", 0.2604, 0.6631, 0.6154], ["O", "4e", 0.278, 0.1799, 0.1547], ["O", "4e", 0.3246, 0.5244, 0.8869], ["O", "4e", 0.4545, 0.0147, 0.6927], ["O", "4e", 0.4947, 0.1742, 0.0087]], "relaxed_in": "r²SCAN", "starting_structure": "a measured one from the Crystallography Open Database"}, "ground_state": {"method": "r²SCAN", "program": "dft", "energy_above_hull_meV_per_atom": 0, "band_gap_eV": 2.48, "magnetic_order": "none"}, "notes_on_the_results": {"notes": ["With 2% less and more volume (steps of 0.02 in ln V), and the shape and atoms relaxed, the pressure changes by +2.05 and −2.09 GPa, which is a bulk modulus of 104 GPa. Each 1% of volume changes a by 0.21%, b by 0.55% and c by 0.20%, and the angles too.", "The r²SCAN gap changes by +18 meV when squeezed and by −28 meV when stretched. Those make no single slope. The squeezed side alone gives a dE/d ln V of −0.90 eV and the stretched side −1.41, and neither counts as a result.", "The least direct gap changes by +16 meV when squeezed and by −27 meV when stretched. Those make no single slope. The squeezed side alone gives a dE/d ln V of −0.78 eV and the stretched side −1.36, and neither counts as a result."]}, "run_times": {"this_property": ["r²SCAN relaxation in a fixed cell, 7 runs (60 atoms, 60 k-points): from 80 s to 2.6 min (both of those: 5 steps) on 16 vCPUs (Intel Xeon), summing to 14 min.", "r²SCAN single point with band energies, 3 runs (60 atoms, 16 k-points): from 32 s (bands at 43 k-points) to 39 s (bands at 42 k-points) on 16 vCPUs (Intel Xeon), summing to 1.7 min.", "Together these used 4.1 vCPU-hours."]}}